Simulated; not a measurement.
{"formula": "V2GaN", "space_group": "R3m", "property": "Bader charges", "method": {"name": "r²SCAN, with Bader's analysis of the density", "program": "our DFT code", "known_error": "In our tests on over 100 crystals, our DFT code's and VASP's mean charges of an element differed by 0.01 e in the median, and by about 0.3 e at most, in perchlorates, where our DFT code's match a calculation with all the electrons."}, "notes": ["Sites are numbered by element in the order of the structure's list, and are given only where an element's atoms differ by 0.05 e or more.", "A Bader charge is not an oxidation state: in a salt it's usually smaller, and in an alloy it also counts how the atoms share the space.", "Our own script averages the atoms' charges, and gives any maximum of the density on a bond between two like atoms of a non-metal or metalloid to those atoms.", "Electrons between the atoms, as in an electride, count as an atom's unless the density has a maximum there."], "caution": "The crystal's structure or ground state is in some doubt; see the notes after the results.", "structure": {"cell": {"a": 2.857, "c": 19.529}, "sites": [["V", "3a", 0, 0, 0], ["V", "3a", 0, 0, 0.2174], ["Ga", "3a", 0, 0, 0.4414], ["N", "3a", 0, 0, 0.6089]], "relaxed_in": "r²SCAN", "starting_structure": "a calculated one from the Alexandria database"}, "values": {"mean_charges_e": {"V": 1.14, "Ga": -0.58, "N": -1.7}, "charges_of_unlike_sites_e": {"V1": 1.17, "V2": 1.1}, "mean_basin_volumes_Å3": {"V": 9.8, "Ga": 16.9, "N": 9.4}}, "ground_state": {"method": "r²SCAN", "program": "our DFT code", "energy_above_hull_meV_per_atom": 21, "magnetic_order": "antiferromagnetic", "kind_of_order_is_decided_in_this_method": false}, "notes_on_the_results": {"notes": ["The remaining notes are on the crystal's structure and ground state.", "Another structure of this formula, one from the Materials Project in space group P6_3/mmc, lies 14 meV per atom below the crystal.", "The magnetic order is undecided, since the lowest states are too close to rank with confidence. DFT often gives a metal weak moments that the real one lacks, so this one's may not be real."]}, "run_times": {"this_property": ["Our DFT code, r²SCAN single point with Bader charges (8 atoms, 3,136 k-points, spin-polarised): 3.1 min on 16 vCPUs (AMD EPYC)."]}}